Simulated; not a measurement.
{"formula": "Ca3MgPd3", "space_group": "Cmcm", "property": "plasma frequency and Fermi velocity", "method": {"name": "r²SCAN", "program": "The DFT code and BoltzTraP2 26.3.1", "known_error": "In our tests on 28 metals, its plasma frequencies missed the measured ones by 13% in the median and were mostly too high, most of all in the magnets Fe and FeSn, at 1.7 and 2.6 times the measured."}, "notes": ["BoltzTraP2 interpolated the bands from 1910 irreducible k-points. The sums over the Fermi surface are at 300 K, without spin–orbit coupling. The plasma frequency is Drude's, unscreened. All electrons are taken to have one mean free path λ, which isn't calculated. Correlations that make electrons heavier are left out."], "values": {"plasma_frequency_eV": 3.71, "rms_fermi_velocity_1e5_m_per_s": 5.79, "resistivity_times_mean_free_path_1e-16_ohm_m2": 21.6, "lowest_plasma_frequency_eV": 3.54, "highest_plasma_frequency_eV": 3.97, "resistivity_times_mean_free_path_along_best_axis_1e-16_ohm_m2": 19.8, "resistivity_times_mean_free_path_along_worst_axis_1e-16_ohm_m2": 22.9}, "structure": {"cell": {"a": 4.279, "b": 10.675, "c": 14.08}, "sites": [["Ca", "4c", 0, 0.016, 0.25], ["Ca", "8f", 0, 0.294, 0.1071], ["Mg", "4a", 0, 0, 0], ["Pd", "4c", 0, 0.7231, 0.25], ["Pd", "8f", 0, 0.417, 0.5888]], "relaxed_in": "r²SCAN", "starting_structure": "a calculated one from the Alexandria database"}, "ground_state": {"method": "r²SCAN", "program": "dft", "energy_above_hull_meV_per_atom": 0, "magnetic_order": "none"}, "notes_on_the_results": {"notes": ["The plasma frequency is 3.97 eV along a, 3.61 along b and 3.54 along c, with a root mean square of 3.71. On their own k-mesh, these sums have 0.36 states per eV and atom at the Fermi level.", "The resistivity times λ is 19.8 × 10⁻¹⁶ Ω m² along a, 22.5 along b and 22.9 along c, with a harmonic mean of 21.6."]}, "run_times": {"this_property": ["r²SCAN single point with band energies, 10 runs (14 atoms, 180 k-points): from 8 s (bands at 60 k-points) to 47 s (bands at 955 k-points) on 16 vCPUs (AMD EPYC), summing to 5.5 min.", "BoltzTraP2, band interpolation and Boltzmann transport, 5 runs (14 atoms, 8 bands): from 4 s (60 irreducible k-points) to 18 s (1,910 irreducible k-points) on 4 vCPUs (Intel Xeon), summing to 41 s.", "Together these used 91 vCPU-minutes."]}}